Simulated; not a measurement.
{"formula": "Rb3PrAc2S6", "space_group": "C2/m", "property": "electric field gradients and quadrupole couplings", "method": {"name": "r²SCAN+rVV10", "program": "our DFT code", "known_error": "In our tests on 74 crystals, 83 quadrupole couplings of various elements lay typically 10% from the measured ones, and within 25% four times in five, though small ones can be far off."}, "notes": ["The gradients are for atoms at rest. Vzz is the tensor's principal value of largest size. A coupling is the size of eQVzz/h, for the isotope's tabulated quadrupole moment Q (Stone, IAEA, INDC(NDS)-0833, 2021). A site's number counts its element's sites in the structure's order.", "We haven't compared a gradient at Ac with measurement, so the known error doesn't cover it.", "Any hyperfine field from the 4f moments of Pr is left out.", "The values leave out spin–orbit coupling.", "The remaining notes are on the crystal's structure and ground state.", "Pr is calculated as trivalent, with its 4f electrons held in the core, so their moment and levels are left out. Its PAW file is pslibrary's, regenerated with an added f projector that was set by agreement with VASP.", "The gap in r²SCAN+rVV10 is usually too narrow, but the 4f levels that are left out, above all Pr's and Tb's, can really lie inside a wide gap, and make the real one narrower still.", "The ground state's values with spin–orbit coupling are our DFT code's without it, plus the changes that VASP finds in r²SCAN, since our DFT code can't add it with our PAW files that hold 4f electrons in the core."], "values": {"sites": {"Rb1": {"Vzz_1e21_V_per_m2": -3.59, "asymmetry": 0.46, "Vzz_axis": "at 42° to its shortest bond (to S)", "isotope": "87Rb", "quadrupole_coupling_size_MHz": 11.6, "highest_NQR_line_MHz": 6.0}, "Rb2": {"Vzz_1e21_V_per_m2": -3.98, "asymmetry": 0.22, "Vzz_axis": "at 50° to its shortest bond (to S)", "isotope": "87Rb", "quadrupole_coupling_size_MHz": 12.9, "highest_NQR_line_MHz": 6.48}, "Pr": {"Vzz_1e21_V_per_m2": null}, "Ac": {"Vzz_1e21_V_per_m2": 14.7, "asymmetry": 0.17}, "S1": {"Vzz_1e21_V_per_m2": 1.06, "asymmetry": 0.7, "isotope": "33S", "quadrupole_coupling_size_MHz": 1.77, "highest_NQR_line_MHz": 0.958}, "S2": {"Vzz_1e21_V_per_m2": -0.33, "asymmetry": 0.49, "isotope": "33S", "quadrupole_coupling_size_MHz": 0.547, "highest_NQR_line_MHz": 0.284}, "S3": {"Vzz_1e21_V_per_m2": -1.28, "asymmetry": 0.58, "isotope": "33S", "quadrupole_coupling_size_MHz": 2.15, "highest_NQR_line_MHz": 1.13}}}, "structure": {"cell": {"a": 19.791, "b": 4.366, "c": 9.153, "beta": 106.95}, "sites": [["Rb", "2a", 0, 0, 0], ["Rb", "4i", 0.3333, 0, 0.6661], ["Pr", "2c", 0, 0, 0.5], ["Ac", "4i", 0.3351, 0, 0.1701], ["S", "4i", 0.153, 0, 0.6009], ["S", "4i", 0.176, 0, 0.0603], ["S", "4i", 0.4927, 0, 0.2837]], "relaxed_in": "r²SCAN+rVV10", "starting_structure": "a calculated one from the Alexandria database"}, "ground_state": {"method": "r²SCAN+rVV10", "program": "our DFT code", "energy_above_hull_meV_per_atom": 5, "magnetic_order_without_4f_moments": "none"}, "notes_on_the_results": {"notes": ["In 10²¹ V/m², Vzz comes out as +5.5 (asymmetry 0.04) at Pr. That isn't given as a value, since the 4f electrons are frozen as a round shell, which leaves out their own gradient."]}, "run_times": {"this_property": ["Our DFT code, r²SCAN+rVV10 single point with electric field gradients (12 atoms, 108 k-points): 15 s on 16 vCPUs (Intel Xeon)."]}}